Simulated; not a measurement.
{"formula": "Mg5PdPt6", "space_group": "Immm", "property": "plasma frequency and Fermi velocity", "method": {"name": "r²SCAN", "program": "The DFT code and BoltzTraP2 26.3.1", "known_error": "In our tests on 28 metals, its plasma frequencies missed the measured ones by 13% in the median and were mostly too high, most of all in the magnets Fe and FeSn, at 1.7 and 2.6 times the measured."}, "notes": ["BoltzTraP2 interpolated the bands from 1319 irreducible k-points. The sums over the Fermi surface are at 300 K, without spin–orbit coupling. The plasma frequency is Drude's, unscreened. All electrons are taken to have one mean free path λ, which isn't calculated. Correlations that make electrons heavier are left out."], "structure": {"cell": {"a": 4.076, "b": 7.415, "c": 12.212}, "sites": [["Mg", "2a", 0, 0, 0], ["Mg", "4i", 0, 0, 0.3468], ["Mg", "4j", 0.5, 0, 0.1716], ["Pd", "2d", 0.5, 0, 0.5], ["Pt", "4h", 0, 0.2649, 0.5], ["Pt", "8l", 0, 0.2429, 0.1675]], "relaxed_in": "r²SCAN", "starting_structure": "a calculated one from the Alexandria database"}, "values": {"plasma_frequency_eV": 5.05, "rms_fermi_velocity_1e5_m_per_s": 6.91, "resistivity_times_mean_free_path_1e-16_ohm_m2": 14.3, "lowest_plasma_frequency_eV": 4.55, "highest_plasma_frequency_eV": 5.52, "resistivity_times_mean_free_path_along_best_axis_1e-16_ohm_m2": 12.9, "resistivity_times_mean_free_path_along_worst_axis_1e-16_ohm_m2": 16.8}, "ground_state": {"method": "r²SCAN", "program": "dft", "energy_above_hull_meV_per_atom": 2, "magnetic_order": "none"}, "notes_on_the_results": {"notes": ["The plasma frequency is 5.52 eV along a, 5.03 along b and 4.55 along c, with a root mean square of 5.05. On their own k-mesh, these sums have 0.31 states per eV and atom at the Fermi level.", "The resistivity times λ is 12.9 × 10⁻¹⁶ Ω m² along a, 13.8 along b and 16.8 along c, with a harmonic mean of 14.3."]}, "run_times": {"this_property": ["r²SCAN single point with band energies, 8 runs (12 atoms, 240 k-points): from 10 s (bands at 77 k-points) to 27 s (bands at 320 k-points) on 16 vCPUs (AMD EPYC), summing to 2.6 min.", "BoltzTraP2, band interpolation and Boltzmann transport, 4 runs (12 atoms, 6 bands): from 7 s (192 irreducible k-points) to 17 s (1,319 irreducible k-points) on 4 vCPUs (AMD EPYC), summing to 45 s.", "Together these used 44 vCPU-minutes."]}}